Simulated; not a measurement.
{"material": "amorphous SiO₂/largely crystalline HfO₂ with an oxide layer of 75% Sn and 25% Mo", "family": "dipole layers between amorphous silica and largely crystalline hafnia", "design": {"dopant": "Sn", "codopant": "Mo", "share": 25}, "added_cations_1e14_per_cm2": {"Mo": 1.81, "Sn": 5.44}, "method": "Learned potentials made this structure. NEP89 quenched the two films, and PET-MAD relaxed them, and then, with every mass set to 25 u, melted the middle of the stack at 5000 K, held it at 3200 K for 4.5 ps, cooled it to 1400 K in 9 ps and then to 100 K, and relaxed it. r²SCAN at 500 eV (PAW, Γ point, dipole correction) then relaxed it for up to 12 steps, towards 0.12 eV/Å. Atoms tagged 0 stayed where the potentials put them, and those tagged 2 moved as one body. The undoped stacks' and crystalline oxides' values were calculated beforehand in the DFT code, with the same PAW files. A threshold shift is the vacuum step of a blank, which is the same stack with a layer of HfO₂, less this stack's.", "check_against_measurements": "This method missed its check: for six elements, differences between mean shifts were 0.32 V off, where 0.25 was allowed and predicting no change gives 0.44. That supports a large change's direction, and not its size. The other quantities are unchecked. No measured shift was compared for Mo. No measured shift was compared for Sn.", "limits": "There is no silicon channel, gate metal or fixed charge, and the layer was put at the interface by hand. The potentials have no explicit long-range electrostatics. PET-MAD's energies favour large dipoles more than r²SCAN's do, so it probably exaggerates differences between layers. The slab's free faces can set its gap. The melt's height is fixed by an assumed volume for each oxide, which the added thickness mostly repeats.", "note": "This is one small glass. Its step scatters from glass to glass by 0.6 to 1.2 V, depending on the layer, so only the mean of many is a prediction. A state's shares are as the DFT code divides it among the atoms, and another division would give other shares.", "zero_of_the_shifts": "The blank only adds HfO₂ to HfO₂, which should shift nothing, yet its vacuum step lies 0.26 ± 0.05 V from that of the stack with no layer, for an unknown cause. So the zero of these shifts is unsure by about that much, and those from the blank were mostly more negative than the measured ones. This layer's mean shift is negative from the blank and positive from the stack with no layer, so the calculation doesn't show which way it moves a threshold.", "threshold_shift_of_all_cells_V": {"mean": -0.128, "standard_error": 0.074, "cells": 120, "mean_from_the_stack_with_no_layer": 0.146}, "r2SCAN": {"vacuum_step_hafnia_less_silica_eV": -2.338, "slab_gap_eV": 2.924, "highest_filled_state_shares": {"O": 0.96, "Si": 0.04, "Hf": 0.0, "Sn": 0.0, "Mo": 0.0}, "lowest_empty_state_shares": {"O": 0.41, "Si": 0.0, "Hf": 0.01, "Sn": 0.04, "Mo": 0.54}, "threshold_shift_V": 0.749, "largest_force_left_eV_per_angstrom": 0.059, "dopants": {"Mo": {"effective_coordination_number": 4.13, "oxygen_bond_angstrom": 1.809, "share_of_its_oxygens_on_Si": 0.0, "share_of_its_oxygens_on_Hf": 0.4}, "Sn": {"effective_coordination_number": 5.42, "oxygen_bond_angstrom": 2.043, "share_of_its_oxygens_on_Si": 0.24, "share_of_its_oxygens_on_Hf": 0.55}}, "Si_O_Si_bridges": 44, "oxygens_on_one_Si": 8, "O_O_bonds": 0}, "structure_from_the_learned_potentials": {"cell_angstrom": [10.5, 10.5, 30.0], "elements": "O Si O O Si O O O O O O O Si Si O O Si Si O O Si O O O O O O Si Si O Si Si O Si Si Si O Si O O O Si Si O O O O O Si Si O O Si Si O O O O O O Si O O O O Si O O O O Si O O O O Hf O O Hf O O O O O O O Hf O O O O O O Hf O O O O Hf O O O Hf Hf O O Hf Hf O O O O O O O O Hf O Hf O Hf Hf O Hf O Hf O Hf O Hf Hf O Hf O O Hf O Hf Hf O O Hf O Hf O O O O O Sn O Mo O O O O Sn Sn O O O Sn Mo O O O O O Sn Sn", "tags": "11101010001001110000010010011111101100010101111100010010000101001011001012222211221111222121212211221211112221111112122212222121211121212221121111111111111111111111111111", "positions_angstrom": [[2.322, 7.64, 10.408], [2.967, 8.735, 14.305], [10.133, 1.207, 10.835], [10.174, 3.996, 5.374], [4.728, 2.164, 11.38], [6.128, 1.006, 5.852], [3.768, 2.863, 10.289], [4.032, 7.667, 8.475], [0.287, 7.834, 7.69], [8.171, 8.088, 8.039], [4.388, 0.782, 12.184], [9.475, 1.37, 5.765], [5.433, 10.312, 6.746], [2.702, 3.715, 9.447], [9.819, 9.112, 9.976], [5.856, 8.856, 12.176], [9.619, 8.668, 8.439], [2.504, 10.096, 7.008], [2.319, 4.42, 5.752], [2.261, 8.677, 6.205], [0.765, 8.012, 6.145], [7.073, 7.384, 10.131], [1.303, 0.606, 6.635], [10.314, 9.224, 5.534], [7.989, 7.407, 12.576], [5.412, 8.695, 6.428], [7.575, 3.194, 5.676], [2.214, 6.22, 11.219], [4.473, 9.665, 11.921], [4.855, 3.332, 12.496], [7.452, 5.993, 13.157], [9.06, 0.054, 10.405], [9.857, 3.963, 9.994], [4.936, 7.294, 7.171], [4.66, 4.912, 12.858], [0.228, 2.738, 10.658], [6.409, 2.52, 7.978], [6.594, 1.3, 9.039], [6.242, 6.45, 7.618], [0.892, 6.272, 12.146], [8.523, 5.543, 8.598], [7.248, 8.366, 11.485], [10.264, 0.127, 6.419], [8.111, 0.916, 9.41], [0.545, 3.26, 12.161], [3.306, 8.896, 12.722], [6.052, 5.64, 12.452], [8.528, 4.817, 12.921], [9.132, 2.937, 6.082], [0.816, 5.0, 6.006], [6.099, 10.469, 8.229], [4.228, 9.48, 10.351], [6.217, 2.586, 6.353], [9.75, 4.507, 8.471], [2.116, 5.065, 10.094], [9.269, 3.171, 7.686], [0.504, 5.069, 7.604], [4.152, 6.164, 6.294], [0.719, 6.55, 5.442], [5.988, 7.779, 17.053], [3.755, 4.588, 6.525], [3.52, 5.759, 12.075], [2.544, 9.824, 8.6], [3.454, 4.271, 8.089], [2.938, 10.311, 14.745], [7.463, 6.754, 8.611], [4.397, 5.009, 14.454], [5.992, 1.737, 10.462], [3.888, 0.28, 6.605], [4.923, 3.544, 6.026], [3.212, 8.62, 9.477], [9.679, 10.195, 7.882], [4.19, 9.349, 19.031], [2.95, 2.445, 22.606], [0.224, 2.437, 22.801], [4.354, 7.686, 23.096], [2.982, 0.688, 24.557], [8.234, 0.689, 24.558], [10.424, 7.716, 15.692], [9.87, 5.995, 19.316], [0.218, 5.933, 22.805], [8.228, 4.188, 24.572], [9.218, 9.407, 18.652], [9.39, 4.028, 20.872], [4.256, 2.628, 18.971], [6.11, 4.882, 16.865], [9.601, 4.184, 23.097], [2.978, 4.185, 24.567], [0.543, 0.682, 24.616], [6.887, 4.15, 20.519], [2.941, 5.931, 22.609], [8.03, 9.81, 11.434], [8.191, 5.931, 22.611], [8.146, 5.958, 20.475], [8.201, 2.447, 22.611], [0.225, 9.432, 22.797], [7.571, 0.562, 16.72], [6.775, 2.41, 18.522], [1.692, 2.436, 24.189], [8.231, 7.684, 24.562], [6.916, 7.764, 20.708], [5.789, 7.691, 24.626], [5.581, 7.696, 19.167], [0.244, 0.646, 18.618], [1.565, 4.437, 14.472], [1.845, 0.483, 17.552], [4.354, 4.188, 23.096], [6.943, 2.439, 24.193], [5.47, 9.436, 22.804], [8.918, 4.099, 17.764], [9.269, 0.647, 20.992], [1.778, 4.492, 20.045], [4.213, 7.685, 20.984], [4.142, 4.188, 21.03], [6.71, 9.508, 18.822], [0.539, 7.685, 24.621], [5.744, 4.292, 18.817], [5.794, 0.688, 24.619], [9.606, 7.682, 23.093], [5.787, 4.188, 24.625], [8.009, 9.55, 20.491], [4.36, 0.69, 23.092], [2.979, 7.684, 24.564], [6.938, 5.937, 24.196], [5.475, 2.44, 22.804], [7.937, 2.358, 20.492], [5.467, 5.939, 22.81], [2.872, 9.274, 20.494], [2.948, 9.435, 22.608], [3.083, 5.918, 20.509], [7.772, 8.913, 17.028], [1.104, 2.2, 19.588], [1.691, 9.432, 24.189], [9.099, 9.154, 15.58], [8.2, 9.435, 22.609], [2.897, 2.655, 20.44], [0.537, 4.183, 24.623], [9.611, 0.684, 23.091], [6.941, 9.436, 24.191], [3.765, 0.731, 20.773], [6.676, 0.748, 20.635], [1.687, 5.932, 24.193], [9.403, 7.866, 20.918], [5.282, 0.717, 19.037], [7.976, 3.232, 15.674], [9.177, 2.024, 18.91], [1.816, 7.435, 20.211], [1.506, 8.094, 14.56], [3.332, 2.767, 15.986], [5.126, 6.385, 15.758], [0.837, 7.845, 17.407], [2.4, 4.292, 16.019], [1.048, 9.753, 19.843], [7.056, 6.197, 14.774], [5.019, 0.597, 17.096], [3.27, 5.704, 16.621], [8.166, 5.281, 16.283], [3.285, 0.785, 16.332], [4.17, 7.937, 15.014], [9.849, 5.809, 15.035], [6.909, 6.056, 18.943], [0.022, 4.043, 19.108], [8.351, 2.121, 17.03], [1.437, 2.668, 9.519], [8.68, 7.091, 17.02], [9.996, 1.534, 16.728], [1.178, 4.07, 17.276], [4.39, 5.937, 18.994], [10.485, 4.883, 13.194], [0.123, 7.879, 19.227]]}, "structure_after_r2SCAN": {"cell_angstrom": [10.5, 10.5, 30.0], "elements": "O Si O O Si O O O O O O O Si Si O O Si Si O O Si O O O O O O Si Si O Si Si O Si Si Si O Si O O O Si Si O O O O O Si Si O O Si Si O O O O O O Si O O O O Si O O O O Si O O O O Hf O O Hf O O O O O O O Hf O O O O O O Hf O O O O Hf O O O Hf Hf O O Hf Hf O O O O O O O O Hf O Hf O Hf Hf O Hf O Hf O Hf O Hf Hf O Hf O O Hf O Hf Hf O O Hf O Hf O O O O O Sn O Mo O O O O Sn Sn O O O Sn Mo O O O O O Sn Sn", "tags": "11101010001001110000010010011111101100010101111100010010000101001011001012222211221111222121212211221211112221111112122212222121211121212221121111111111111111111111111111", "positions_angstrom": [[2.432, 7.657, 10.456], [3.391, 8.61, 14.341], [10.165, 1.231, 10.809], [10.174, 3.996, 5.374], [4.772, 2.157, 11.382], [6.128, 1.006, 5.852], [3.792, 2.817, 10.296], [4.032, 7.667, 8.475], [0.287, 7.834, 7.69], [8.171, 8.088, 8.039], [4.452, 0.783, 12.206], [9.475, 1.37, 5.765], [5.433, 10.312, 6.746], [2.755, 3.71, 9.455], [9.851, 9.121, 9.969], [5.946, 8.861, 12.144], [9.619, 8.668, 8.439], [2.504, 10.096, 7.008], [2.319, 4.42, 5.752], [2.261, 8.677, 6.205], [0.765, 8.012, 6.145], [7.104, 7.374, 10.137], [1.303, 0.606, 6.635], [10.314, 9.224, 5.534], [8.119, 7.434, 12.54], [5.412, 8.695, 6.428], [7.575, 3.194, 5.676], [2.412, 6.239, 11.258], [4.572, 9.675, 11.897], [4.948, 3.331, 12.481], [7.715, 5.978, 13.113], [9.095, 0.077, 10.374], [9.909, 3.98, 10.001], [4.936, 7.294, 7.171], [4.874, 4.909, 12.852], [0.289, 2.743, 10.628], [6.409, 2.52, 7.978], [6.594, 1.3, 9.039], [6.242, 6.45, 7.618], [1.122, 6.287, 12.226], [8.523, 5.543, 8.598], [7.334, 8.374, 11.461], [10.264, 0.127, 6.419], [8.123, 0.926, 9.396], [0.713, 3.219, 12.13], [3.473, 8.869, 12.747], [6.307, 5.549, 12.467], [8.843, 4.868, 12.874], [9.132, 2.937, 6.082], [0.816, 5.0, 6.006], [6.099, 10.469, 8.229], [4.281, 9.526, 10.333], [6.217, 2.586, 6.353], [9.75, 4.507, 8.471], [2.255, 5.058, 10.174], [9.269, 3.171, 7.686], [0.504, 5.069, 7.604], [4.152, 6.164, 6.294], [0.719, 6.55, 5.442], [6.496, 7.766, 17.048], [3.755, 4.588, 6.525], [3.756, 5.805, 12.094], [2.544, 9.824, 8.6], [3.454, 4.271, 8.089], [3.288, 10.153, 14.878], [7.463, 6.754, 8.611], [4.69, 4.99, 14.475], [6.03, 1.728, 10.474], [3.888, 0.28, 6.605], [4.923, 3.544, 6.026], [3.254, 8.649, 9.478], [9.679, 10.195, 7.882], [4.779, 9.354, 19.01], [3.561, 2.458, 22.587], [0.835, 2.45, 22.782], [4.965, 7.7, 23.077], [3.593, 0.701, 24.538], [8.845, 0.702, 24.538], [10.912, 7.608, 15.727], [10.458, 6.002, 19.291], [0.829, 5.946, 22.786], [8.839, 4.201, 24.553], [9.8, 9.394, 18.645], [10.006, 4.037, 20.845], [4.842, 2.63, 18.957], [6.623, 4.852, 16.872], [10.212, 4.197, 23.078], [3.589, 4.198, 24.548], [1.154, 0.695, 24.597], [7.486, 4.147, 20.515], [3.552, 5.944, 22.59], [8.084, 9.831, 11.418], [8.802, 5.944, 22.592], [8.744, 5.951, 20.449], [8.812, 2.46, 22.592], [0.836, 9.445, 22.778], [8.128, 0.551, 16.716], [7.366, 2.409, 18.516], [2.303, 2.449, 24.17], [8.842, 7.698, 24.543], [7.529, 7.77, 20.682], [6.4, 7.704, 24.607], [6.166, 7.692, 19.153], [0.834, 0.656, 18.625], [1.972, 4.421, 14.437], [2.493, 0.532, 17.647], [4.965, 4.201, 23.077], [7.554, 2.452, 24.174], [6.082, 9.449, 22.785], [9.478, 4.095, 17.745], [9.881, 0.653, 20.97], [2.384, 4.511, 19.967], [4.815, 7.696, 20.963], [4.736, 4.198, 21.004], [7.294, 9.506, 18.803], [1.15, 7.698, 24.602], [6.308, 4.284, 18.837], [6.405, 0.701, 24.6], [10.217, 7.696, 23.074], [6.398, 4.201, 24.606], [8.605, 9.556, 20.468], [4.971, 0.703, 23.073], [3.59, 7.697, 24.545], [7.549, 5.95, 24.177], [6.086, 2.453, 22.784], [8.535, 2.36, 20.477], [6.078, 5.952, 22.791], [3.475, 9.292, 20.477], [3.559, 9.448, 22.589], [3.674, 5.927, 20.485], [8.32, 8.914, 16.997], [1.674, 2.231, 19.592], [2.302, 9.445, 24.17], [9.709, 9.142, 15.622], [8.811, 9.448, 22.59], [3.486, 2.662, 20.413], [1.148, 4.196, 24.604], [10.222, 0.697, 23.072], [7.552, 9.449, 24.172], [4.375, 0.743, 20.753], [7.279, 0.747, 20.615], [2.298, 5.945, 24.174], [10.012, 7.863, 20.919], [5.872, 0.714, 19.005], [8.524, 3.189, 15.66], [9.756, 2.016, 18.891], [2.414, 7.451, 20.218], [2.035, 7.812, 14.652], [3.802, 2.707, 15.86], [5.579, 6.36, 15.774], [1.373, 7.79, 17.412], [2.937, 4.279, 15.906], [1.645, 9.754, 19.839], [7.427, 6.142, 14.756], [5.581, 0.619, 17.063], [3.791, 5.668, 16.651], [8.619, 5.234, 16.26], [3.838, 0.756, 16.306], [4.727, 7.902, 14.902], [10.265, 5.704, 15.04], [7.492, 6.043, 18.938], [0.615, 4.061, 19.042], [8.929, 2.098, 17.024], [1.475, 2.691, 9.476], [9.155, 7.054, 16.971], [10.576, 1.5, 16.725], [1.74, 4.044, 17.206], [4.976, 5.944, 18.98], [10.789, 4.829, 13.204], [0.722, 7.887, 19.239]]}, "run_times": ["melt and quench of 2 cells with the learned potential PET-MAD, 64 runs (170 atoms): 3,435 to 5,877 s each on 4 vCPUs (AMD EPYC, Intel Xeon).", "r²SCAN relaxation, 128 runs (170 atoms): 149 to 1,060 s each on 16 vCPUs (AMD EPYC, Intel Xeon).", "HSE06 single point, 3 runs (170 atoms): 478 to 799 s each on 16 vCPUs (AMD EPYC, Intel Xeon)."]}